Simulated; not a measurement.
{"formula": "Pb2ZrTiO6", "space_group": "R3m", "property": "a dopant's or impurity's charge states, levels and formation energy", "of": {"defect": "La on Pb's site", "site": ["Pb", "3a", 0, 0, 0.4975]}, "series": ["Guests on Pb's site in Pb2ZrTiO6 (R3m)", "La on Pb's site in different crystals"], "results": {"r²SCAN": {"method": {"name": "r²SCAN supercell at one k-point, searched from several starting structures in PBEsol, corrected for its size, and set against HSE06's band edges, with the energies of the states that are stable or nearly so from a larger supercell of 130 atoms", "program": "VASP 6.6.1 for the supercells and the alignment of the band edges, and our DFT code for the host's permittivities, gap in HSE06 and competing phases, with our own scripts for the search, the relaxations and the size correction", "known_error": "As it's run here, 16 levels of single donors were 0.12 eV from measured ones on average, or 39% of their mean depth. It gave no value for 4 more, which may be the harder ones. The tests of the method as it's run here weren't blind: the calculation, and our rules for which values count, were refined after results on those cases had been seen, though nothing was fitted to them. With earlier builds and no larger supercell, a blind test missed our pass mark on 20 donors, whose depths were 0.15 eV from measured ones on average (75% of the mean depth). Formation energies were checked only for 8 interstitial 3d metals in Si, and were 0.43 eV (16%) from measured ones on average, and mostly too low.", "formation_energies": "They are VASP's, all raised by 0.03 eV, which is our DFT code's difference from it on single points at a charge of +1, each with its own elements. That is because VASP's PAW files here are lighter."}, "values": {"host_band_gap_in_HSE06_eV": 3.88, "stable_charges": [1, 0], "further_charges_may_be_stable": true, "transition_levels": [{"charges": "+1/0", "above_valence_band_eV": null, "below_conduction_band_eV": null}], "formation_energy_with_fermi_level_at_valence_band_top_eV": {"+1": -2.02, "0": null}, "formation_energy_with_fermi_level_in_mid_gap_eV": -0.08, "growth_for_these_energies": {"favours_the_defect": "most", "chemical_potentials_from_elements_at_0_K_eV": {"La": -6.03, "Pb": 0.0}, "in_equilibrium_with": ["the phases into which the crystal would decompose, in its place", "elemental Pb", "solid PbO from the Materials Project", "solid PbTiO₃ from the Materials Project", "solid La₂Ti₂O₇ from the Materials Project"]}}, "bader_charges": {"method": "Bader's partition of r²SCAN's density in our DFT code, on VASP's structures and spins, in units of e. They are usually much smaller than formal charges.", "by_the_cell's_charge": {"+1": {"guest": 2.2, "atom_that_it_replaces": 1.4, "nearest_neighbours": [{"element": "O", "count": 9, "mean_charge": -1.31, "in_the_perfect_crystal": -1.3}]}}}, "second_code": {"method": "Our DFT code repeated the stable states in r²SCAN as single points on VASP's structures and spins, with its own PAW files and its own energies of the elements. It then searched each for a lower electronic state, with the spin free and the atoms held. The structures, the band edges, any change in a larger supercell and any hydrogen-like estimate are taken from the first calculation, so those aren't checked.", "formation_energy_from_the_elements_in_mid_gap": {"VASP_eV": -6.14, "dft_eV": -6.11, "difference_as_percent": 0.5}, "search_by_charge": {"+1": "It found no state more than 0.05 eV lower."}}}, "HSE06": {"method": {"name": "HSE06 supercell at one k-point, with the atoms relaxed from where r²SCAN left them after a search in PBEsol, and corrected for its size, with r²SCAN's changes of energy in a larger supercell of 130 atoms", "program": "Our DFT code, after the semilocal runs in VASP 6.6.1, with our own scripts for the search, the relaxations and the size correction", "known_error": "As it's run here, 19 levels of single donors were 0.10 eV from measured ones on average, or 32% of their mean depth. It gave no value for 1 more, which may be the harder ones. The tests of the method as it's run here weren't blind: the calculation, and our rules for which values count, were refined after results on those cases had been seen, though nothing was fitted to them. With an earlier build of VASP, no larger supercell and the atoms held, a blind test missed our pass mark on 20 donors, whose depths were 0.13 eV from measured ones on average (59% of the mean depth)."}, "values": {"host_band_gap_eV": 3.92, "stable_charges": [1, 0], "further_charges_may_be_stable": true, "transition_levels": [{"charges": "+1/0", "above_valence_band_eV": 3.3, "below_conduction_band_eV": 0.62}], "capture_of_a_carrier": {"charge_before": 0, "captures": "hole", "zero_phonon_line_eV": 3.3, "relaxation_energy_eV": 0.75, "mean_phonon_energy_meV": 78, "huang_rhys_factor": 9.6, "classical_barrier_to_nonradiative_capture_eV": 2.16, "emission_peak_if_radiative_eV": 2.55, "emission_width_at_300_K_eV": 0.6}}}, "DD-RSH-CAM": {"method": {"name": "DD-RSH-CAM supercell at one k-point, with the atoms relaxed from where r²SCAN left them after a search in PBEsol, and corrected for its size, with r²SCAN's changes of energy in a larger supercell of 130 atoms", "program": "Our DFT code, after the semilocal runs in VASP 6.6.1, with our own scripts for the search, the relaxations and the size correction", "known_error": "As it's run here, 20 levels of single donors were 0.15 eV from measured ones on average, or 50% of their mean depth, and mostly too deep. The tests of the method as it's run here weren't blind: the calculation, and our rules for which values count, were refined after results on those cases had been seen, though nothing was fitted to them. With an earlier build of VASP, no larger supercell and the atoms held, a blind test missed our pass mark on 17 donors, whose depths were 0.19 eV from measured ones on average (79% of the mean depth)."}, "values": {"host_band_gap_eV": 4.42, "stable_charges": [1, 0], "further_charges_may_be_stable": true, "transition_levels": [{"charges": "+1/0", "above_valence_band_eV": 3.32, "below_conduction_band_eV": 1.1}], "capture_of_a_carrier": {"charge_before": 0, "captures": "hole", "zero_phonon_line_eV": 3.32, "relaxation_energy_eV": 0.83, "mean_phonon_energy_meV": 80, "huang_rhys_factor": 10.4, "classical_barrier_to_nonradiative_capture_eV": 1.86, "emission_peak_if_radiative_eV": 2.49, "emission_width_at_300_K_eV": 0.64}}}}, "agreement": "The functionals r²SCAN, HSE06 and DD-RSH-CAM agree that this defect can turn positive (a donor level), and that it is stable at a charge of +1 and 0. A level counts here however deep it is, and needn't dope the crystal. Further charges may be stable in each. The one level that can be compared is (+1/0): HSE06 and DD-RSH-CAM put it 84% and 75% of the way up their gaps, and differ by 9% of the gap. Levels that aren't settled in r²SCAN are left out of this comparison, and may differ more. These results aren't independent: the hybrids start from r²SCAN's structures and spins, or from each other's, and try no other charge, and r²SCAN takes HSE06's band edges.", "formation_energy_from_the_elements_in_mid_gap": {"about": "The guest comes from its element at 0 K, and any atom that it replaces returns to its own, so no compound limits their chemical potentials. The Fermi level is in the middle of HSE06's gap, and each method has its own lowest charge there. The elements have r²SCAN's structures and magnetic orders in each method, but for weak moments and moves worth under 0.05 eV, and any change that r²SCAN found in a larger supercell is added in each. Unless it's noted otherwise, the r²SCAN and rev-vdW-DF2 values are VASP's, shifted by our DFT code's difference from it on single points in r²SCAN. The HSE06 value comes from the same code and supercells as its levels, with no dispersion forces. The rev-vdW-DF2 value comes from single points in VASP on r²SCAN's structures and spins, at each charge within 0.5 eV of the lowest in r²SCAN. HSE06's and rev-vdW-DF2's formation energies haven't been checked against measurements. HSE06's value rests on elemental La, and a hybrid is poorly suited to a metal with partly filled d bands.", "r²SCAN": {"program": "VASP, shifted towards our DFT code", "charge": 1, "energy_eV": -6.11}, "HSE06": {"program": "our DFT code", "charge": 1, "energy_eV": -6.23, "by_charge_with_fermi_level_at_valence_band_top_eV": {"+1": -8.19, "0": -4.89}}, "rev-vdW-DF2": {"program": "VASP, shifted towards our DFT code", "charge": 1, "energy_eV": -5.76}, "agreement": {"on_the_sign": "they agree", "spread_eV": 0.47, "spread_as_percent_of_the_mean_size": 8}}, "explaining_quantities": {"about": "These are for the first supercell, and the charges that came out stable, except those whose energy is only an estimate. Each functional relaxes from the last one's structure, and stops once it's predicted to gain under 8 meV more (16 in r²SCAN, after its first step), so distances may be a few hundredths of an Å off its own minimum, or still the last one's. One k-point can split bonds that should be equal, by as much as 6% for a soft centre in a narrow gap, and so a splitting of that size doesn't show a real distortion. A guest's move off its site may be false too. Orbitals are Kohn–Sham ones at the supercell's one k-point, which misses the band edges, and count from that functional's own valence-band top with no correction for the cell's charge, so they aren't transition levels. The nearest atoms needn't all be bonded.", "host_band_edges_on_r²SCAN's_structure_with_the_mean_potentials_aligned": {"r²SCAN": {"valence_band_top_eV": 0.0, "conduction_band_bottom_eV": 2.99}, "HSE06": {"valence_band_top_eV": -0.43, "conduction_band_bottom_eV": 3.45}}, "host_static_permittivity_in_r²SCAN_principal_values": [30.0, 177.4, 177.4], "r²SCAN": {"moments_and_shares": "within VASP's atomic spheres", "nearest_atoms_of_the_replaced_atom_Å": {"O": [2.5, 2.5, 2.5, 2.88, 2.89, 2.89, 2.91, 2.91, 2.91]}, "by_charge": {"+1": {"nearest_atoms_Å": {"O": [2.51, 2.53, 2.54, 2.71, 2.74, 2.76, 2.77, 2.77, 2.82]}, "guest_off_its_site_Å": 0.09, "largest_move_of_a_host_atom_Å": 0.16, "the_cell's_moment_μB": 0, "highest_filled_orbital": {"eV": -0.28, "percent_on_the_guest": 0}, "lowest_empty_orbital": {"eV": 3.05, "percent_on_the_guest": 1}}}}, "HSE06": {"moments_and_shares": "Hirshfeld's and Voronoi's, in our DFT code", "nearest_atoms_of_the_replaced_atom_Å": {"O": [2.47, 2.47, 2.48, 2.89, 2.9, 2.9, 2.92, 2.92, 2.93]}, "by_charge": {"+1": {"nearest_atoms_Å": {"O": [2.49, 2.51, 2.52, 2.72, 2.73, 2.76, 2.76, 2.78, 2.82]}, "guest_off_its_site_Å": 0.11, "largest_move_of_a_host_atom_Å": 0.17, "the_cell's_moment_μB": 0, "highest_filled_orbital": {"eV": -0.28, "percent_on_the_guest": 0}, "lowest_empty_orbital": {"eV": 4.04, "percent_on_the_guest": 1}}, "0": {"nearest_atoms_Å": {"O": [2.47, 2.52, 2.53, 2.64, 2.73, 2.74, 2.74, 2.75, 2.91]}, "guest_off_its_site_Å": 0.12, "largest_move_of_a_host_atom_Å": 0.21, "the_cell's_moment_μB": 1, "moment_on_the_guest_μB": 0.0, "highest_filled_orbital": {"eV": 2.21, "percent_on_the_guest": 0}, "lowest_empty_orbital": {"eV": 3.95, "percent_on_the_guest": 1}}}}, "DD-RSH-CAM": {"moments_and_shares": "Hirshfeld's and Voronoi's, in our DFT code", "nearest_atoms_of_the_replaced_atom_Å": {"O": [2.44, 2.45, 2.45, 2.89, 2.9, 2.9, 2.92, 2.92, 2.93]}, "by_charge": {"+1": {"nearest_atoms_Å": {"O": [2.48, 2.5, 2.51, 2.72, 2.74, 2.76, 2.76, 2.77, 2.82]}, "guest_off_its_site_Å": 0.12, "largest_move_of_a_host_atom_Å": 0.16, "the_cell's_moment_μB": 0, "highest_filled_orbital": {"eV": -0.26, "percent_on_the_guest": 0}, "lowest_empty_orbital": {"eV": 4.7, "percent_on_the_guest": 1}}, "0": {"nearest_atoms_Å": {"O": [2.47, 2.51, 2.53, 2.67, 2.72, 2.75, 2.75, 2.77, 2.85]}, "guest_off_its_site_Å": 0.14, "largest_move_of_a_host_atom_Å": 0.19, "the_cell's_moment_μB": 1, "moment_on_the_guest_μB": 0.0, "highest_filled_orbital": {"eV": 1.42, "percent_on_the_guest": 0}, "lowest_empty_orbital": {"eV": 4.58, "percent_on_the_guest": 1}}}}}, "structure": {"host": {"relaxed_in": "r²SCAN", "relaxed_by": "our DFT code", "cell": {"a": 5.734, "c": 14.243}, "sites": [["Pb", "3a", 0, 0, 0], ["Pb", "3a", 0, 0, 0.4975], ["Zr", "3a", 0, 0, 0.7297], ["Ti", "3a", 0, 0, 0.2297], ["O", "9b", 0.1667, 0.8333, 0.2936], ["O", "9b", 0.1768, 0.8232, 0.7988]], "starting_structure": "a calculated one from the Materials Project"}, "defect_in_r²SCAN": {"supercell_vectors_Å": [[5.734, -6.621, -4.748], [-2.867, 8.276, -4.748], [5.734, 6.621, 4.748]], "the_16_nearest_atoms_from_the_guest_by_charge_Å": {"+1": [["O", -0.02, -1.6, 1.93], ["O", 1.4, 0.82, 1.94], ["O", -1.41, 0.85, 1.93], ["O", 1.27, -2.37, -0.36], ["O", 2.71, 0.1, -0.35], ["O", -2.73, 0.11, -0.36], ["O", 1.42, 2.35, -0.34], ["O", -1.32, -2.41, -0.35], ["O", -1.47, 2.39, -0.34], ["O", -1.4, -0.81, -2.74], ["O", 1.4, -0.8, -2.76], ["O", -0.02, 1.65, -2.76], ["Zr", 0.0, 0.02, 3.39], ["Ti", -0.01, -3.28, 1.02], ["Ti", 2.84, 1.67, 1.01], ["Ti", -2.86, 1.67, 1.01]]}}}, "notes": {"on all the methods": ["Charges from +1 to −1 were calculated, in a supercell of 60 atoms whose images lie 10.0 Å apart. There, at one mean-value k-point, away from Γ, VASP relaxed 32 defect structures with PBEsol, and then, with r²SCAN, the best at each charge that the defect held. A relaxation stops, often at its first step in the second functional, once it is predicted to gain under 4 meV more in the first or 8 meV in the second (16 after its first step), and that gain is counted. One that runs out of steps may have up to 50 meV left. The size correction (after Kumagai and Oba) uses a static permittivity of 30 to 177 by axis. Of the structures in PBEsol, 12 began from random distortions on the reported site, at a charge of +1. Where PBEsol left other forms near the best there, the lowest few were relaxed in r²SCAN too. That stage found no clearly lower state that is counted. Since the first supercell's size can decide between close structures, two more of them, at a charge of +1, were relaxed in r²SCAN in a larger one too. No clearly lower state came of that. Each of two sites of Pb had its own search through the charges. The numbers here are for the site Pb2, on which the defect costs least in PBEsol at a charge of +1.", "The levels on the other site are only for information, and are from r²SCAN's energies in the first supercell, counted from HSE06's valence-band top. On Pb1 it costs 0.01 eV less in mid-gap, and has (+1/0) at 3.43 eV.", "Only the nearest neighbours are listed, so longer bonds may be left out.", "An element's sites are numbered in the order in which the structure lists them.", "Every value leaves out spin–orbit coupling, which in r²SCAN narrows the host's gap by 0.03 eV (1%).", "The host was relaxed with its symmetry kept. On a coarser k-mesh that both codes took, VASP's gap with the supercell's PAW files differs from our DFT code's in HSE06 by −0.056 eV (−1.4%), and in DD-RSH-CAM by +0.013 eV (+0.3%). The conduction-band bottom is set by our DFT code's gap, so depths below it from VASP's cells would change by as much against VASP's own.", "DD-RSH-CAM's share of exact exchange comes from the electronic permittivity in r²SCAN, and wasn't made self-consistent. Fitted to the screening in the random-phase approximation on r²SCAN's bands, its inverse range is 1.40 Å⁻¹.", "The search can still miss a lower structure. In 91 settled defects of a random sample, twelve further random starting structures at each charge that they held lowered the least energy at some Fermi level by over 0.1 eV in 11, in r²SCAN's first supercell. The median of those falls was 0.4 eV (17% of the gap), and the largest 1.9 eV. Counting unstable charges too, 27 of 424 states fell by over 0.1 eV. This record's values include no such further random structures.", "To scale any error here, 0.1 eV is 2.6% of this crystal's gap in HSE06. The tests and other runs of ours that the methods' notes cite mostly used earlier builds of the programs."], "on r²SCAN": ["Aligned by the mean electrostatic potential, HSE06's valence-band top lies 0.43 eV below r²SCAN's, and its conduction-band bottom 0.46 eV above r²SCAN's, whose gap is 2.99 eV with the supercell's settings. Unless it is said below, a deep level stays put while those edges move, so its depth changes by that edge's shift.", "With r²SCAN, VASP also relaxed the states that are stable or nearly so in a larger supercell, of 130 atoms whose images lie 12.8 Å apart, and corrected them likewise. That changed their energies by −0.05 eV at +1. The results include those changes, while the structures are the first cell's. Any other charge takes the change of the nearest one that was repeated. Counting from the valence-band top, the first cell alone gave (+1/0) not settled.", "The level (+1/0) isn't settled: at a charge of 0, no sure result came of the search for a distortion that traps its electron. It isn't known whether the defect can turn negative.", "At a charge of +1, it has 9 O at 2.51 to 2.82 Å, where Pb had 9 O at 2.48 to 2.90 Å.", "These energies put the crystal 31 meV per atom above its competing phases of other formulas, so it is taken as level with them, which narrows the chemical potentials' range or fixes them.", "Where La has a partly filled d or f shell, its levels are less sure, since r²SCAN misplaces such a shell. At a charge of −1 the extra electrons spread widely from each of the search's usual starting structures that settled in PBEsol, whose conduction band lies too low. So four distorted starting structures were relaxed again at a k-point where that band lies 0.11 eV higher. None gave a settled structure with those electrons localised in the gap. A DX centre isn't ruled out.", "These further numbers aren't settled. At a charge of 0 the search for a trapped electron found one that is bound by 0.52 eV, but without the electron that structure relaxes in PBEsol to 0.11 eV below the counted one at +1. The distortion that traps the electron costs 0.68 eV, so that its light would peak at 2.68 eV. With a calculated band mass of 2.4 free-electron masses, a hydrogen-like model would bind the electron at a charge of 0 by under 0.01 eV.", "These numbers aren't settled, and are only for information. With the Fermi level at the valence-band top, the formation energy came out at 1.86 eV or less at a charge of 0. A bound isn't a run's energy, but that of the next charge with a weakly bound carrier added.", "O₂ is taken as no richer than at 1000 K and 1 bar, and all else is at 0 K. With the Fermi level less than 2.02 eV above the valence-band top its energy is below zero, so it would form until it had pushed the Fermi level back.", "In such a compound of Pb and Ti, HSE06's gap may be too wide as well as too narrow, and the levels' depths err with it. The edges' error also passes into the formation energies of charged states, and of those with a shallow or localised carrier.", "The chemical potentials rest on energies at 0 K in r²SCAN, by our DFT code, of the elements, the host and any competing phases, each relaxed within its symmetry and searched for lower magnetic states in small cells. Those phases were picked from lists of known and predicted crystals by earlier calculations and learned potentials' estimates, so one may have been missed. Unmeasured cells that seem to be only the host with a little of the guest weren't counted."], "on HSE06": ["Our DFT code then relaxed the perfect cell and two of the defect's structures in HSE06, on the same lattice. The perfect cell's atoms moved by up to 0.04 Å, which gained 0.07 eV, and the defect's structures were given the same moves beforehand. The valence-band top and the gap of 3.92 eV are HSE06's by our DFT code for the crystal's own cell, whose atoms were relaxed likewise, but on a k-mesh and with its symmetry kept. That widened the gap by 0.04 eV.", "At each structure's end our DFT code searched for a lower electronic state, with the net spin free. The atoms were held in that search, so it can miss a state that is lower only once they have moved. For the states that count it found none more than 0.03 eV lower.", "With r²SCAN, VASP also relaxed the states that are stable or nearly so in a larger supercell, of 130 atoms whose images lie 12.8 Å apart, and corrected them likewise. That changed their energies by −0.05 eV at +1. HSE06 wasn't run in that cell, and its energies at those charges are given the same changes. Any other charge takes the change of the nearest one that was repeated.", "As the Fermi level rises through the gap, the defect's charge goes from +1 to 0. (+1/0) lies 3.30 eV above the valence-band top and 0.62 eV below the conduction-band bottom. No negative state was found to be stable in the gap.", "Counting from the valence-band top, the study from r²SCAN's energies, in HSE06's gap of 3.88 eV on r²SCAN's structure, has (+1/0) not settled.", "At a charge of +1, it has 9 O at 2.49 to 2.82 Å, where Pb had 9 O at 2.44 to 2.92 Å. At a charge of 0, with one unpaired electron and 83% of the atoms' spin on one Ti, it has 9 O at 2.47 to 2.91 Å, where Pb had 9 O at 2.44 to 2.92 Å.", "The defect's own relaxation in HSE06 gained 0.02 eV at +1 and 0.49 eV at 0.", "At a charge of 0 the defect can capture a hole from the valence-band top, which frees 3.30 eV. The atoms then move, by 2.8 amu^½ Å in mass-weighted distance, and give 0.75 eV to phonons, so the emission peaks at 2.55 eV. Of that relaxation, 0.08 eV is the correction for the cell's size, mostly for the ions' polarisation beyond it. The motion and its forces are only those within the cell. By the forces that set off that motion, the phonons' mean energy is 78 meV, and so the Huang–Rhys factor is 9.6. That makes the band 0.57 eV wide at half its height in the cold, and 0.60 eV at 300 K. The two states' parabolas cross 2.2 eV up, which is the classical barrier to capture without light. Any error in HSE06's gap passes into these energies. Stiff modes rule the phonons' mean energy, so the Huang–Rhys factor is a lower bound. This hybrid's light, as it's calculated here, wasn't checked against measurement.", "Where La has a partly filled d or f shell, its levels are less sure, since its starting structures and spins come from semilocal functionals, and a hybrid too can misplace such a shell. No sure result came of the search for a distortion that traps an electron at a charge of +1, so a lower state at a charge of 0 may have been missed. At a charge of −1 the extra electrons spread widely from each of the search's usual starting structures that settled in PBEsol, whose conduction band lies too low. So four distorted starting structures were relaxed again at a k-point where that band lies 0.11 eV higher. None gave a settled structure with those electrons localised in the gap. A DX centre isn't ruled out.", "In such a compound of Pb and Ti, HSE06's gap may be too wide as well as too narrow, and the levels' depths err with it."], "on DD-RSH-CAM": ["Our DFT code then relaxed the perfect cell and two of the defect's structures in DD-RSH-CAM, on the same lattice. The perfect cell's atoms moved by up to 0.06 Å, which gained 0.17 eV, and the defect's structures were given the same moves beforehand. The valence-band top and the gap of 4.42 eV are DD-RSH-CAM's by our DFT code for the crystal's own cell, whose atoms were relaxed likewise, but on a k-mesh and with its symmetry kept. That widened the gap by 0.05 eV. DD-RSH-CAM's share of exact exchange falls from 100% at short range to 16% at long range, which is the inverse of the crystal's electronic permittivity, and is half way between at 0.3 Å. Where a band edge is made of d levels whose shell isn't full, DD-RSH-CAM's gap can be far too wide: by 1 to 3 eV in the monoxides from MnO to NiO (Liu et al., 2020, J. Phys.: Condens. Matter 32, 015502). In our tests it is 0.7 eV too wide in TiO₂, whose shell is empty, and in LiCoO₂, whose cobalt has no moment, it is 6.5 eV where HSE06 gives 4.2.", "At each structure's end our DFT code searched for a lower electronic state, with the net spin free. The atoms were held in that search, so it can miss a state that is lower only once they have moved. For the states that count it found none more than 0.03 eV lower.", "With r²SCAN, VASP also relaxed the states that are stable or nearly so in a larger supercell, of 130 atoms whose images lie 12.8 Å apart, and corrected them likewise. That changed their energies by −0.05 eV at +1. DD-RSH-CAM wasn't run in that cell, and its energies at those charges are given the same changes. Any other charge takes the change of the nearest one that was repeated.", "As the Fermi level rises through the gap, the defect's charge goes from +1 to 0. (+1/0) lies 3.32 eV above the valence-band top and 1.10 eV below the conduction-band bottom. No negative state was found to be stable in the gap.", "Counting from the valence-band top, the study from r²SCAN's energies, in HSE06's gap of 3.9 eV, has (+1/0) not settled.", "At a charge of +1, it has 9 O at 2.48 to 2.82 Å, where Pb had 9 O at 2.42 to 2.92 Å. At a charge of 0, with one unpaired electron and 85% of the atoms' spin on one Ti, it has 9 O at 2.47 to 2.85 Å, where Pb had 9 O at 2.42 to 2.92 Å.", "The defect's own relaxation in DD-RSH-CAM gained 0.02 eV at +1 and 0.75 eV at 0.", "At a charge of 0 the defect can capture a hole from the valence-band top, which frees 3.32 eV. The atoms then move, by 2.4 amu^½ Å in mass-weighted distance, and give 0.83 eV to phonons, so the emission peaks at 2.49 eV. Of that relaxation, 0.06 eV is the correction for the cell's size, mostly for the ions' polarisation beyond it. The motion and its forces are only those within the cell. By the forces that set off that motion, the phonons' mean energy is 80 meV, and so the Huang–Rhys factor is 10. That makes the band 0.61 eV wide at half its height in the cold, and 0.64 eV at 300 K. The two states' parabolas cross 1.9 eV up, which is the classical barrier to capture without light. Any error in DD-RSH-CAM's gap passes into these energies. Stiff modes rule the phonons' mean energy, so the Huang–Rhys factor is a lower bound. This hybrid's light, as it's calculated here, wasn't checked against measurement.", "Where La has a partly filled d or f shell, its levels are less sure, since its starting structures and spins come from semilocal functionals, and a hybrid too can misplace such a shell. No sure result came of the search for a distortion that traps an electron at a charge of +1, so a lower state at a charge of 0 may have been missed. At a charge of −1 the extra electrons spread widely from each of the search's usual starting structures that settled in PBEsol, whose conduction band lies too low. So four distorted starting structures were relaxed again at a k-point where that band lies 0.11 eV higher. None gave a settled structure with those electrons localised in the gap. A DX centre isn't ruled out."]}, "run_times": ["HSE06 single point, with a search for lower states, in our DFT code, 2 runs (60 atoms): 232 to 283 s each on 8 vCPUs (AMD EPYC, Intel Xeon).", "HSE06 relaxation, with a search for lower states, in our DFT code, 4 runs (60 atoms): 218 to 2,788 s each on 8 vCPUs (AMD EPYC, Intel Xeon).", "HSE06 band edges of the host in our DFT code (10 atoms): 26 s on 16 vCPUs (AMD EPYC).", "HSE06 relaxation of the host's own cell in our DFT code (10 atoms): 149 s on 8 vCPUs (Intel Xeon).", "HSE06 band edges of the host in our DFT code (10 atoms): 80 s on 8 vCPUs (Intel Xeon).", "DD-RSH-CAM single point, with a search for lower states, in our DFT code, 2 runs (60 atoms): 458 to 562 s each on 8 vCPUs (AMD EPYC, Intel Xeon).", "DD-RSH-CAM relaxation, with a search for lower states, in our DFT code, 3 runs (60 atoms): 348 to 4,971 s each on 8 vCPUs (AMD EPYC, Intel Xeon).", "DD-RSH-CAM band edges of the host in our DFT code (10 atoms): 46 s on 16 vCPUs (AMD EPYC).", "DD-RSH-CAM relaxation of the host's own cell in our DFT code (10 atoms): 126 s on 8 vCPUs (AMD EPYC).", "DD-RSH-CAM band edges of the host in our DFT code (10 atoms): 94 s on 8 vCPUs (AMD EPYC).", "HSE06 single point of a reference in our DFT code, 2 runs (1 to 4 atoms): 18 to 67 s each on 8 vCPUs (AMD EPYC).", "r²SCAN single point, with a search for lower states, in our DFT code, 2 runs (60 atoms): 42 to 58 s each on 8 vCPUs (AMD EPYC).", "r²SCAN single point of a reference in our DFT code, 2 runs (1 to 4 atoms): 4 to 5 s each on 8 vCPUs (AMD EPYC)."]}